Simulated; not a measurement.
{"formula": "CoPd3Pt4", "space_group": "I4/mmm", "property": "orbital make-up of the electronic states", "method": {"name": "r²SCAN, with Löwdin's projections of the states", "program": "our DFT code", "known_error": "In our tests on 61 crystals, our DFT code and VASP agreed within 0.05 eV on a centre and 1 point on a share nine times in ten, but another choice of orbitals often changes a share by 10 to 60% of itself, and typically moves a centre by 0.1 eV, or by 0.3 for an early metal's d and 0.7 for a metal's p."}, "notes": ["Our DFT code projects the states on free atoms' orbitals, made orthogonal by Löwdin's method, and our own script averages over energy, so counts and shares are approximate.", "A shell's centre is the mean energy of the middle 80% of its filled states, over all its element's atoms, and its marks are the means around their 10% and 90% points. Its count includes its share of the bonds, so a formally empty shell has one too.", "Energies are from the Fermi level, and states are counted down to −12 eV. A shell may have gaps between its marks, so its centre is a mean and needn't be a level. Weight in a distant band can pull a mark far out, and the centre too.", "Densities of states are of both spins, and are converged to about 5%, except beside narrow peaks and in dips. Those at the Fermi level are averaged over about 0.1 eV, so beside a steep edge they take in its tail.", "The rest of the states lies in shells that aren't named, such as most elements' outer s, or in no orbital, as between the atoms. Most metals' empty p shells aren't projected on, so their neighbours' counts and shares take in part of that weight.", "These states are calculated without spin–orbit coupling, which would split Pt 5d.", "The remaining notes are on the crystal's structure and ground state.", "r²SCAN puts the magnetic metals Cr, Fe and Co too low in energy beside many of their compounds, so one that has been made can seem unstable, most of all where that element is among its competing phases.", "r²SCAN can give a metal moments that are too large, or that the real one lacks, and can choose the wrong order."], "structure": {"cell": {"a": 3.877, "c": 15.713}, "sites": [["Co", "2a", 0, 0, 0], ["Pd", "2b", 0, 0, 0.5], ["Pd", "4e", 0, 0, 0.2519], ["Pt", "8g", 0, 0.5, 0.1212]], "relaxed_in": "r²SCAN", "starting_structure": "a calculated one from the Alexandria database"}, "values": {"filled_shells": {"Co 3d": {"electrons_per_atom": 7.5, "centre_eV": -2.82, "lower_mark_eV": -5.1, "upper_mark_eV": -0.7}, "Pd 4d": {"electrons_per_atom": 9.2, "centre_eV": -2.96, "lower_mark_eV": -5.4, "upper_mark_eV": -0.7}, "Pt 5d": {"electrons_per_atom": 9.0, "centre_eV": -3.24, "lower_mark_eV": -5.6, "upper_mark_eV": -0.7}}, "states_at_the_fermi_level_per_eV_per_atom": 0.89, "mean_states_per_eV_per_atom_in_ranges_from_the_fermi_level": {"−1.5 to 0 eV": 1.41, "−0.3 to 0 eV": 1.17, "0 to 0.3 eV": 0.84, "0 to 1.5 eV": 0.63}, "shares_at_the_fermi_level_percent": {"Pt 5d": 50, "Pd 4d": 31, "Co 3d": 10, "the rest": 10}, "states_at_the_fermi_level_per_eV_per_atom_of_its_element": {"Co 3d": 0.69, "Pd 4d": 0.74, "Pt 5d": 0.89}}, "ground_state": {"method": "r²SCAN", "program": "our DFT code", "energy_above_hull_meV_per_atom": 10, "magnetic_order": "ferromagnetic"}, "notes_on_the_results": {"notes": ["Within 1.5 eV of the Fermi level the density of states, per eV and atom and averaged over about 0.1 eV, is highest (1.72) at −1.25 eV. Within 1.5 eV of the Fermi level it is lowest (0.28) at the upper end of that range."]}, "run_times": {"this_property": ["Our DFT code, r²SCAN single point with density of states (8 atoms, 784 k-points, 47×47×47 k-mesh for the density of states, spin-polarised): 10 min on 16 vCPUs (Intel Xeon)."]}}